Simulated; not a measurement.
{"formula": "ScAl7N8", "space_group": "Cm", "property": "point defect", "of": {"defect": "Sc vacancy"}, "method": {"name": "r²SCAN supercell at one k-point, searched from several starting structures in PBEsol, corrected for its size, and set against HSE06's band edges", "program": "VASP 6.6.1, with our DFT code for the band edges and the permittivity, and pydefect 0.10.1 for the correction", "known_error": "This sort of defect wasn't checked systematically, but donors' levels deeper than 0.1 eV were 0.4 eV from measured ones on average, and anion vacancies' 0.6 eV; formation energies were 0.5 eV off for Schottky and Frenkel pairs, nearly all in halides, and a like calculation of neutral oxygen vacancies was 0.8 eV off."}, "notes": ["Charges from +3 to −3 were calculated, in a supercell of 64 atoms whose images lie 9.8 Å apart. There, at one mean-value k-point, away from Γ, VASP relaxed 41 defect structures with PBEsol, and then, with r²SCAN, the best at each charge that the defect held. A relaxation stops, often at its first step in the second functional, once it is predicted to gain under 4 meV more in the first or 8 meV in the second, and that gain is counted. One that runs out of steps may have up to 50 meV left. The size correction (after Kumagai and Oba) uses a static permittivity of 8.4 to 10.0 by axis.", "At a charge of −1 or above, the vacancy's holes can bond the anions around it in many ways. So further starting structures brought those anions together, or moved one towards the empty site. The most promising new structures, if any, were also relaxed in r²SCAN, and count where it finds them clearly lower. A still lower one isn't ruled out.", "The remaining notes are on the crystal's structure and ground state.", "The gap in r²SCAN is typically 20 to 30% too narrow, by our tests."], "caution": "Some of these results are doubtful; see the notes after them.", "structure": {"cell": {"a": 10.037, "b": 6.321, "c": 7.426, "beta": 132.42}, "sites": [["Sc", "2a", 0, 0, 0], ["Al", "2a", 0.0914, 0, 0.6677], ["Al", "2a", 0.5068, 0, 0.0055], ["Al", "2a", 0.5827, 0, 0.6645], ["Al", "4b", 0.2544, 0.253, 0.5017], ["Al", "4b", 0.3413, 0.2476, 0.1728], ["N", "2a", 0.2063, 0, 1.0004], ["N", "2a", 0.2828, 0, 0.6683], ["N", "2a", 0.7004, 0, 0.0034], ["N", "2a", 0.762, 0, 0.6476], ["N", "4b", 0.0329, 0.2643, 0.1804], ["N", "4b", 0.4455, 0.2523, 0.5033]], "relaxed_in": "r²SCAN", "starting_structure": "an ordered model of a disordered alloy, made by putting other elements into a structure from the Materials Project or the Crystallography Open Database and relaxing it with the learned potential PET-OMat"}, "values": {"stable_charges": null, "transition_levels": null, "formation_energy_with_fermi_level_at_valence_band_top_eV": null, "formation_energy_with_fermi_level_in_mid_gap_eV": null}, "ground_state": {"method": "r²SCAN", "program": "our DFT code", "energy_above_hull_meV_per_atom": 84, "magnetic_order": "none"}, "notes_on_the_results": {"notes": ["The band edges are HSE06's, by our DFT code, 5.3 eV apart. Aligned by the mean electrostatic potential, HSE06's valence-band top lies 0.64 eV below r²SCAN's, and its conduction-band bottom 0.03 eV above r²SCAN's, whose gap is 4.67 eV with the supercell's settings. Unless it is said below, a deep level stays put while those edges move, so its depth changes by that edge's shift.", "The defect's levels aren't settled, since at a charge of −1 a run didn't finish or didn't settle.", "The study goes on without counting those runs of the defect, so none of the numbers below is settled. That leaves no calculated state at a charge of −1, though one there may be stable. It may lie far lower, so any formation energy below may be far too high, and any charge beyond those that were calculated is a guess. As the Fermi level rises through the gap, the defect's charge goes from +3 to −2, then −3. (+3/−2) isn't settled: at a charge of +1, a further electron may well be held like the one before it, but this method can't show by how much. The charge of +3 may not be stable at all, since the state at a charge of −1 may lie lower. (−2/−3) lies 3.49 eV above the valence-band top and 1.85 eV below the conduction-band bottom: its hole traps itself on a single N (one with 3 Al neighbours). That comes from the closed shell's own orbital, counted from the band edge, which avoids the self-interaction that spreads such a carrier. This level moves with that edge, so HSE06's shift is no part of its depth.", "At a charge of −3, its 4 nearest N (at first 2.02 to 2.07 Å away) move about 0.05 Å outwards. At a charge of +3, one N atom nearby moves 2.2 Å, into the empty site, and then has 3 N at 1.57 Å. At a charge of −2 the defect has the trapped hole. 72% of its orbital is on one N. The N's 3 bonds to Al, of 1.80 Å, lengthen by 0.07 Å.", "Formation energy, not settled: 5.55 eV with the Fermi level in mid-gap (2.22 eV at the valence-band top and −1.65 eV at the conduction-band bottom), under the conditions of growth that favour the defect most, with a chemical potential, counted from the element at 0 K, of −3.33 eV for Sc, in equilibrium with N₂ gas at 1000 K and 1 bar and solid ScN from the Materials Project. Under the conditions that favour it least, it costs 2.03 eV more. Where the energy is below zero, the defect would form until it had moved the Fermi level. These energies put the crystal 84 meV per atom above its competing phases of other formulas, so it is taken as level with them, which narrows the chemical potentials' range or fixes them.", "At a charge of +3 the defect can capture an electron from the conduction-band bottom, which frees 3.46 eV. Its luminescence isn't settled, since its levels aren't, so these numbers are only for information. The atoms then move, by 2.7 amu^½ Å in mass-weighted distance, and give 1.06 eV to phonons, so the emission peaks at 2.39 eV. Of that relaxation, 0.17 eV is the correction for the cell's size, mostly for the ions' polarisation beyond it. The motion and its forces are only those within the cell. By the forces that set off that motion, the phonons' mean energy is 53 meV, and so the Huang–Rhys factor is 20. That makes the band 0.56 eV wide at half its height in the cold, and 0.64 eV at 300 K. The two states' parabolas cross 1.3 eV up, which is the classical barrier to capture without light. Any error in HSE06's gap passes into these energies. This capture is at the level (+3/+2), 1.89 eV above the valence-band top and 3.46 eV below the conduction-band bottom. That isn't among the levels above, since the state at a charge of +2 misses being stable by 0.16 eV where it comes nearest. In that state, with one unpaired electron and 57% of the atoms' spin on three N and three Al, one N atom nearby moves 2.2 Å, into the empty site, and then has 3 N at 1.57 Å.", "These further numbers aren't settled. States at a charge of +1 and 0 aren't counted, since this method can't put a further, loosely held hole on the same footing as the trapped first one. If they are counted, then by r²SCAN's own states, at +3, +2, +1, 0, −2 and −3, without the trapped one, the metastable (+2/+1) lies 0.39 eV above the valence-band top, (+3/+1) lies 1.14 eV above the valence-band top, (+1/0) lies 1.25 eV above the valence-band top and (0/−2) lies 2.66 eV below the conduction-band bottom.", "At a charge of +3 it has in effect become N on Sc's site beside a vacancy of N. No barrier to that change was calculated, so a plain vacancy may persist, with other levels. Only the nearest neighbours are listed, so longer bonds may be left out."]}, "run_times": {"this_property": ["Our DFT code, r²SCAN single point (16 atoms, 63 k-points): 8 s on 4 vCPUs (AMD EPYC).", "Our DFT code, HSE06 single point with band energies (16 atoms, 32 k-points, bands at 3 k-points): 47 s on 16 vCPUs (AMD EPYC).", "Our DFT code, r²SCAN single point with band energies (16 atoms, 108 k-points, bands at 4 k-points): 12 s on 4 vCPUs (AMD EPYC).", "Our DFT code, r²SCAN DFPT Γ-point phonons, permittivity and Born charges with their ground state (16 atoms, 63 k-points, further k-points of its own for the field's response): 95 s on 16 vCPUs (Intel Xeon).", "pydefect, finite-size charge corrections, 54 runs: 1 to 3 s each on 4 vCPUs, summing to 1.9 min.", "Its runs, timed or not, include those on the perfect crystal, and any on an element, but not those behind its hull of competing phases."]}}